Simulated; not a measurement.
{"formula": "Ca3FeScSi3O12", "space_group": "Ia-3", "property": "orbital make-up of the electronic states", "method": {"name": "r²SCAN+U (U = 2.5 eV on Fe), with Löwdin's projections of the states", "program": "our DFT code", "known_error": "In our tests on eleven compounds of Cr to Ni, VASP's U, which acts on other orbitals than our DFT code's, gave the d states 1 to 9 points more of the valence edge, in one made the lowest empty state another band's, and moved the d states' centre up by up to 0.4 eV and the anion's p down by up to 0.6 in the five where those were compared, while another choice of orbitals often changes a share by 10 to 60% of itself."}, "notes": ["Our DFT code projects the states on free atoms' orbitals, made orthogonal by Löwdin's method, and our own script averages over energy, so counts and shares are approximate.", "A shell's centre is the mean energy of the middle 80% of its filled states, over all its element's atoms, and its marks are the means around their 10% and 90% points. Its count includes its share of the bonds, so a formally empty shell has one too.", "What a shell has below the lowest energy that is counted, as in the 2s bands of N, O and F, is left out, so its count can be short.", "Energies are from the valence-band top, and states are counted down to −12 eV. A shell may have gaps between its marks, so its centre is a mean and needn't be a level. Weight in a distant band can pull a mark far out, and the centre too.", "The U lowers the filled states of the shell that it acts on and raises the empty ones, so these figures depend on its size.", "The shares of the highest filled and the lowest empty state are means over any states that are degenerate with them. Those within 0.3 eV can differ, since a flatter band nearby can outweigh that state.", "The rest of the states lies in shells that aren't named, such as most elements' outer s, or in no orbital, as between the atoms. Most metals' empty p shells aren't projected on, so their neighbours' counts and shares take in part of that weight.", "The empty d shell of Ca is projected on for the shares, and not for the counts.", "The d shells of Ca and Sc are wide enough to take in part of the neighbours' states, so their weight in the filled states can be too high.", "The remaining notes are on the crystal's structure and ground state.", "In our tests on oxides, the gap in r²SCAN with a U missed measured ones by 0.5 eV on average, and was about as often too wide as too narrow.", "r²SCAN+U can choose the wrong magnetic order, or give one to a crystal that really has none."], "structure": {"cell": {"a": 12.156}, "sites": [["Ca", "24d", 0.1251, 0, 0.25], ["Fe", "8a", 0, 0, 0], ["Sc", "8b", 0.25, 0.25, 0.25], ["Si", "24d", 0.3767, 0, 0.25], ["O", "48e", 0.0383, 0.0485, 0.656], ["O", "48e", 0.0916, 0.1991, 0.2914]], "relaxed_in": "r²SCAN+U (U = 2.5 eV on Fe)", "starting_structure": "a calculated one from the Materials Project"}, "values": {"filled_shells": {"Fe 3d": {"electrons_per_atom": 5.6, "centre_eV": -5.51, "lower_mark_eV": -7.0, "upper_mark_eV": -1.6}, "Sc 3d": {"electrons_per_atom": 1.2, "centre_eV": -2.91, "lower_mark_eV": -5.1, "upper_mark_eV": -1.0}, "Si 3p": {"electrons_per_atom": 0.9, "centre_eV": -3.93, "lower_mark_eV": -5.0, "upper_mark_eV": -2.1}, "O 2p": {"electrons_per_atom": 5.2, "centre_eV": -2.3, "lower_mark_eV": -5.0, "upper_mark_eV": -0.5}}, "shares_within_0.3_eV_of_the_valence_band_top_percent": {"O 2p": 88, "Fe 3d": 7, "Ca 3d": 2, "the rest": 2}, "shares_within_0.3_eV_of_the_conduction_band_bottom_percent": {"Fe 3d": 91, "O 2p": 7, "the rest": 1}, "shares_of_the_highest_filled_state_percent": {"O 2p": 85, "Fe 3d": 10, "Ca 3d": 1, "Sc 3d": 1, "the rest": 3}, "shares_of_the_lowest_empty_state_percent": {"Fe 3d": 91, "O 2p": 6, "the rest": 1}}, "ground_state": {"method": "r²SCAN+U", "program": "our DFT code", "energy_above_hull_meV_per_atom": 2, "magnetic_order": "antiferromagnetic"}, "run_times": {"this_property": ["Our DFT code, r²SCAN+U single point with density of states, 2 runs (160 atoms, 3×3×3 k-mesh, 5×5×5 k-mesh for the density of states, spin-polarised): 6.2 to 10 min each on 32 vCPUs (Intel Xeon).", "Of these, the runs added for the analysis of the shells (methods run: r²SCAN+U) used 3.3 vCPU-hours.", "Of these, the runs added for the analysis of the band edges (methods run: r²SCAN+U) used 5.5 vCPU-hours.", "A calculation may also rest on runs that weren't added for it."]}}